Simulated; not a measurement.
{"formula": "MgVPt2", "space_group": "P4/mmm", "property": "electric field gradients and quadrupole couplings", "method": {"name": "r²SCAN", "program": "dft", "known_error": "These runs use the DFT code's usual PAW data, as the ground state did."}, "notes": ["The gradients are for atoms at rest. Vzz is the tensor's principal value of largest size. A coupling is the size of eQVzz/h, for the isotope's tabulated quadrupole moment Q (Stone, IAEA, INDC(NDS)-0833, 2021).", "Spin–orbit coupling is left out, which can move the gradients at and beside Pt. In our tests it moved some heavy elements' by next to nothing, and Bi's in Bi₂Se₃ by over half.", "We haven't compared a gradient at Pt with measurement, so the known error doesn't cover it.", "The gradients are those of the magnetic state, whose order, uneven filling of the orbitals or slight distortion can give a site a gradient or an asymmetry that the structure's symmetry forbids. Where it makes a site's atoms differ, the largest is given. An NQR line leaves out the hyperfine field of that order, which would split it.", "The remaining notes are on the crystal's structure and ground state.", "r²SCAN can give a metal moments that are too large, or that the real one lacks, and can choose the wrong order."], "caution": "Some of these results are doubtful; see the notes after them.", "values": {"sites": {"Mg": {"Vzz_1e21_V_per_m2": -0.24, "asymmetry": 0.53, "isotope": "25Mg", "quadrupole_coupling_size_MHz": 1.14, "highest_NQR_line_MHz": 0.327}, "V": {"Vzz_1e21_V_per_m2": 3.54, "asymmetry": 0.1, "isotope": "51V", "quadrupole_coupling_size_MHz": 4.46, "highest_NQR_line_MHz": 0.954}, "Pt": {"Vzz_1e21_V_per_m2": 11.8, "asymmetry": 0.38, "Vzz_axis": "along c"}}}, "structure": {"cell": {"a": 2.84, "c": 7.426}, "sites": [["Mg", "1a", 0, 0, 0], ["V", "1b", 0, 0, 0.5], ["Pt", "2h", 0.5, 0.5, 0.2577]], "relaxed_in": "r²SCAN", "starting_structure": "a calculated one from the Alexandria database"}, "ground_state": {"method": "r²SCAN", "program": "dft", "energy_above_hull_meV_per_atom": 42, "magnetic_order": "antiferromagnetic"}, "notes_on_the_results": {"notes": ["By Löwdin's projections in the DFT code, Pt's d orbitals hold 9.12 electrons, and dxy + dx²−y² − (dxz + dyz)/2 − dz² is −0.09, with z along the axis of Vzz. These counts move charge from anions to cations, so they compare only between sites with like neighbours, and to about 0.03 electron. A positive imbalance makes Vzz more positive, but uneven p orbitals, which aren't counted, often outweigh it.", "The gradient at Pt is what is left of large parts that cancel.", "At Mg and V, a coarser mesh of k-points may change the gradient by up to a quarter, or by 0.04 × 10²¹ V/m² where it is small.", "The remaining notes are on the crystal's structure and ground state.", "In its magnetic order, a distortion strains the crystal by up to 0.3%, which is averaged out in the structure that is given."]}, "run_times": {"this_property": ["r²SCAN single point with electric field gradients (8 atoms, 3,200 k-points, spin-polarised): 60 s on 16 vCPUs (Intel Xeon).", "r²SCAN single point with electric field gradients on a coarser k-mesh as a check (8 atoms, 1,584 k-points, spin-polarised): 28 s on 16 vCPUs (Intel Xeon).", "r²SCAN single point (8 atoms, 720 k-points, spin-polarised): 35 s on 16 vCPUs (AMD EPYC).", "Together these used 33 vCPU-minutes."]}}